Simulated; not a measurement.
{"material": "Sr₀.₅Pb₀.₅Zr₀.₂₅Ti₀.₇₅O₃/K₀.₅Na₀.₅Ta₀.₂₅Nb₀.₇₅O₃ on SrTiO₃(001)", "family": "junctions of perovskite oxides", "design": {"substrate": "SrTiO3", "face": "001", "first": "Sr0.5Pb0.5Zr0.25Ti0.75O3", "second": "K0.5Na0.5Ta0.25Nb0.75O3"}, "junction": "Sr₀.₅Pb₀.₅Zr₀.₂₅Ti₀.₇₅O₃/K₀.₅Na₀.₅Ta₀.₂₅Nb₀.₇₅O₃ on SrTiO₃(001)", "structure": "perovskite", "substrate": "SrTiO₃", "face": "(001)", "method": {"program": "dft", "version": "0.2.0 for most permittivities and relaxations of superlattices", "settings": "PAW at 520 eV. Each layer is relaxed in r²SCAN as a strained bulk crystal. Its band edges are those of a dielectric-dependent hybrid, which is PBE0 with its share of exact exchange set once to the inverse of the layer's electronic permittivity in r²SCAN. r²SCAN adds the shifts from a finer k-mesh and from spin–orbit coupling. The potentials at the atoms of an r²SCAN superlattice line up the two layers, whose middles are held while the interfaces relax, and the barriers are the mean of its two interfaces'."}, "check_against_measurements": {"summary": "The barrier for holes was compared with five measured junctions (Schafranek et al., 2011; Treske et al., 2015; Baniecki et al., 2017; Kim et al., 2019; Hoffmann et al., 2026), which are too few for a verdict. Two of the five are photoemission values that their authors think 0.3 and 0.4 eV too small, and two more junctions were left out since laboratories disagree. Its mean error was 0.58 eV in a value, more than the measured values' mean size of 0.34 eV, and 0.43 eV in a change between two junctions, which beats predicting no change (0.73 eV) only through one of the five. Two barriers calculated as 1.1 eV were measured as 0.16 and 0.30 eV, and one calculated as −0.54 eV as 0.15 eV. HSE06, which hadn't been chosen beforehand, did better on the same five, with 0.37 eV in a value and 0.16 eV in a change. The barrier for electrons did worse than predicting no change, with a mean error of 1.2 eV on six junctions, whose values were derived from valence offsets and gaps, or from tunnelling fits that their authors call underestimates (Kim et al., 2017 and 2019; Cho et al., 2021). Alloys and the gaps are unchecked.", "properties": {"barrier for holes": {"bar": "missed, with too few cases, an error in a change of 0.43 eV, against a bar of 0.35 and 0.73 for predicting no change, and an error in a value of 0.58 eV, against a bar of 0.17", "least_change_taken_as_resolved": "0.75 eV"}}, "failed": {"barrier for electrons": "an error in a change of 0.83 eV, against a bar of 0.13 and 0.27 for predicting no change"}}, "warnings": "An alloy is one small ordered cell, the interfaces are undoped, and the atoms don't vibrate. Whether a layer could be grown, or would relax its strain, separate or take another structure, is untested. Each bulk layer keeps a centre of inversion, so a ferroelectric is calculated unpolarised. The superlattice's free planes can polarise. In five junctions with a titanate, barring their moves in the plane changed the r²SCAN line-up by up to 0.05 eV. Relaxed in the DFT code's r²SCAN, eleven alloys' lattice constants lay from 0.1% below to 0.8% above the interpolated ones, so an alloy's strains can be out by that much. Two B cations in equal amounts are in rock-salt order, whose gap may be far from a random alloy's. The layers share an AO plane at one interface and a BO₂ plane at the other, and the barriers are the mean of the two. Those planes leave no charge even where the cations' valences differ, so any electron gas is left out.", "definitions": "The barrier for electrons is the second layer's conduction edge less the first's, and that for holes is the first's valence edge less the second's. Of the four methods, the last is the result, and the only one that the check against measurements speaks of. The substrate only sets the lattice in the plane. Strain is positive under tension, against a lattice that in an alloy is interpolated linearly between calculated ones.", "barriers_from_the_first_layer_into_the_second_eV": {"r²SCAN": {"electrons": -0.421, "holes": 0.864}, "HSE06": {"electrons": -0.615, "holes": 1.141}, "dielectric-dependent hybrid": {"electrons": -0.485, "holes": 1.175}, "that hybrid with spin–orbit coupling": {"electrons": -0.492, "holes": 1.186}}, "calculated_alignment": "staggered (type II)", "layers": [{"material": "Sr₀.₅Pb₀.₅Zr₀.₂₅Ti₀.₇₅O₃", "is_an_ordered_model_of_an_alloy": true, "strains_along_the_cell_vectors_in_the_plane_percent": [-1.62, -1.62], "principal_strains_in_the_plane_percent": [-1.62, -1.62], "strain_along_the_growth_percent": 1.87, "mean_bonds_A": {"Zr–O": 2.072, "Ti–O": 1.965}, "mean_B_O_B_angles_degrees": {"in the plane": 164.8, "across the plane": 178.4}, "electronic_permittivity_r2scan": 6.13, "share_of_exact_exchange": 0.163, "orbitals_of_the_edges_r2scan": {"valence": {"O 2p": 0.744, "Pb 6s": 0.253}, "conduction": {"Ti 3d": 0.999}}, "gap_eV": {"r²SCAN": 1.746, "HSE06": 2.557, "dielectric-dependent hybrid": 2.604, "that hybrid with spin–orbit coupling": 2.582}, "structure_before_relaxing_A": {"symbols": ["O", "O", "O", "O", "O", "O", "O", "O", "O", "O", "O", "O", "Zr", "Ti", "Ti", "Ti", "Sr", "Pb", "Sr", "Pb"], "cell": [[5.524, 0.0, 0.0], [0.0, 5.524, 0.0], [0.0, 0.0, 8.019233]], "positions": [[1.2429, 1.5191, -0.200476], [4.0049, 1.2429, 0.200476], [1.5191, 4.2811, -0.200476], [4.2811, 4.0049, 0.200476], [0.276207, 0.0, 2.004808], [2.485793, 2.762, 2.004808], [1.2429, 1.5191, 4.210093], [4.0049, 1.2429, 3.809141], [1.5191, 4.2811, 4.210093], [4.2811, 4.0049, 3.809141], [-0.276207, 0.0, 6.014425], [3.038207, 2.762, 6.014425], [0.0, 0.0, 0.0], [2.762, 2.762, 0.0], [0.0, 0.0, 4.009617], [2.762, 2.762, 4.009617], [2.762, 0.0, 2.004808], [0.0, 2.762, 2.004808], [2.762, 0.0, 6.014425], [0.0, 2.762, 6.014425]]}, "structure_after_relaxing_A": {"symbols": ["O", "O", "O", "O", "O", "O", "O", "O", "O", "O", "O", "O", "Zr", "Ti", "Ti", "Ti", "Sr", "Pb", "Sr", "Pb"], "cell": [[5.524, 0.0, 0.0], [0.0, 5.524, 0.0], [0.001711, -0.007167, 8.089764]], "positions": [[1.147309, 1.70582, 8.070237], [3.795087, 1.127887, 0.014881], [1.730624, 4.388945, 8.074883], [4.378402, 3.811013, 0.019527], [0.025545, -0.002623, 2.089697], [2.729476, 2.761355, 2.040762], [1.478803, 1.282182, 4.060972], [4.202376, 1.437543, 4.026781], [1.323336, 4.079289, 4.062983], [4.046908, 4.234651, 4.028792], [5.500166, -0.004544, 6.000067], [2.796236, 2.755477, 6.049002], [0.0, -0.0, -0.0], [2.762, 2.762, -0.0], [0.000856, -0.003584, 4.044882], [2.762856, 2.758416, 4.044882], [2.762865, -0.004355, 2.105804], [0.016841, 2.75933, 2.081277], [2.762846, -0.002812, 5.98396], [-0.015129, 2.757503, 6.008487]]}}, {"material": "K₀.₅Na₀.₅Ta₀.₂₅Nb₀.₇₅O₃", "is_an_ordered_model_of_an_alloy": true, "strains_along_the_cell_vectors_in_the_plane_percent": [-0.83, -0.83], "principal_strains_in_the_plane_percent": [-0.83, -0.83], "strain_along_the_growth_percent": 1.45, "mean_bonds_A": {"Ta–O": 1.975, "Nb–O": 1.976}, "mean_B_O_B_angles_degrees": {"in the plane": 167.3, "across the plane": 179.9}, "electronic_permittivity_r2scan": 5.36, "share_of_exact_exchange": 0.187, "orbitals_of_the_edges_r2scan": {"valence": {"O 2p": 0.999}, "conduction": {"Ta 5d": 0.007, "Nb 4d": 0.992}}, "gap_eV": {"r²SCAN": 2.189, "HSE06": 3.083, "dielectric-dependent hybrid": 3.294, "that hybrid with spin–orbit coupling": 3.276}, "structure_before_relaxing_A": {"symbols": ["O", "O", "O", "O", "O", "O", "O", "O", "O", "O", "O", "O", "Ta", "Nb", "Nb", "Nb", "K", "Na", "K", "Na"], "cell": [[5.524, 0.0, 0.0], [0.0, 5.524, 0.0], [0.0, 0.0, 7.917296]], "positions": [[1.2429, 1.5191, -0.197912], [4.0049, 1.2429, 0.197912], [1.5191, 4.2811, -0.197912], [4.2811, 4.0049, 0.197912], [0.276229, 0.0, 1.979324], [2.485771, 2.762, 1.979324], [1.5191, 1.2429, 4.15656], [4.2811, 1.5191, 3.760737], [1.2429, 4.0049, 4.15656], [4.0049, 4.2811, 3.760737], [-0.276229, 0.0, 5.937972], [3.038229, 2.762, 5.937972], [0.0, 0.0, 0.0], [2.762, 2.762, 0.0], [0.0, 0.0, 3.958648], [2.762, 2.762, 3.958648], [2.762, 0.0, 1.979324], [0.0, 2.762, 1.979324], [2.762, 0.0, 5.937972], [0.0, 2.762, 5.937972]]}, "structure_after_relaxing_A": {"symbols": ["O", "O", "O", "O", "O", "O", "O", "O", "O", "O", "O", "O", "Ta", "Nb", "Nb", "Nb", "K", "Na", "K", "Na"], "cell": [[5.524, 0.0, 0.0], [0.0, 5.524, 0.0], [2.6e-05, 1.4e-05, 7.991852]], "positions": [[1.215257, 1.546112, 7.991137], [4.00552, 1.244045, 0.000669], [1.518506, 4.279969, 7.991183], [4.308769, 3.977902, 0.000715], [0.000812, -0.000123, 1.995232], [2.760802, 2.762104, 1.999191], [1.521153, 1.239941, 3.99646], [4.313756, 1.550779, 3.995013], [1.210269, 3.973235, 3.996839], [4.002872, 4.284073, 3.995392], [5.523214, 0.000137, 5.99662], [2.763224, 2.76191, 5.992661], [-0.0, 0.0, -0.0], [2.762, 2.762, -0.0], [1.3e-05, 7e-06, 3.995926], [2.762013, 2.762007, 3.995926], [2.762043, 8e-06, 1.999638], [0.000379, 2.762048, 2.001697], [2.761982, 6e-06, 5.992214], [-0.000353, 2.761966, 5.990155]]}}], "superlattice": {"thicknesses_A": {"K₀.₅Na₀.₅Ta₀.₂₅Nb₀.₇₅O₃": 22.0, "Sr₀.₅Pb₀.₅Zr₀.₂₅Ti₀.₇₅O₃": 26.3}, "atoms_held": [1, 3, 6, 8, 11, 14, 17, 20, 23, 26, 29, 31, 34, 36, 39, 42, 45, 48, 51, 53, 56, 59, 63, 66, 70, 73, 76, 79, 82, 85, 89, 92, 95, 98, 102, 105, 108, 111, 115, 118], "structure_before_relaxing_A": {"symbols": ["O", "O", "O", "O", "O", "O", "O", "O", "O", "O", "O", "O", "O", "O", "O", "O", "O", "O", "O", "O", "O", "O", "O", "O", "O", "O", "O", "O", "O", "O", "O", "O", "O", "Ta", "Ta", "Ta", "Nb", "Nb", "Nb", "Nb", "Nb", "Nb", "Nb", "Nb", "K", "K", "K", "Na", "Na", "Na", "K", "K", "Na", "Na", "Na", "O", "O", "O", "O", "O", "O", "O", "O", "O", "O", "O", "O", "O", "O", "O", "O", "O", "O", "O", "O", "O", "O", "O", "O", "O", "O", "O", "O", "O", "O", "O", "O", "O", "O", "O", "O", "O", "O", "O", "Zr", "Zr", "Zr", "Ti", "Ti", "Ti", "Ti", "Ti", "Ti", "Ti", "Ti", "Ti", "Ti", "Sr", "Sr", "Sr", "Pb", "Pb", "Pb", "Sr", "Sr", "Sr", "Sr", "Pb", "Pb", "Pb"], "cell": [[5.524, 0.0, 0.0], [0.0, 5.524, 0.0], [0.005632, -0.023254, 48.269326]], "positions": [[1.220863, 1.522844, 48.268611], [1.215257, 1.546112, 7.991137], [1.215283, 1.546126, 15.982989], [4.005546, 1.244059, 7.992521], [4.005572, 1.244073, 15.984373], [1.524112, 4.256701, 48.268657], [1.518506, 4.279969, 7.991183], [1.518532, 4.279983, 15.983035], [4.308795, 3.977916, 7.992567], [4.308821, 3.97793, 15.984419], [0.000812, -0.000123, 1.995232], [5.524838, -0.000109, 9.987084], [5.524864, -9.5e-05, 17.978936], [2.760802, 2.762104, 1.999191], [2.760828, 2.762118, 9.991043], [2.760854, 2.762132, 17.982895], [1.521153, 1.239941, 3.99646], [1.521179, 1.239955, 11.988312], [1.521205, 1.239969, 19.980164], [4.313756, 1.550779, 3.995013], [4.313782, 1.550793, 11.986865], [4.313808, 1.550807, 19.978717], [1.210269, 3.973235, 3.996839], [1.210295, 3.973249, 11.988691], [1.210321, 3.973263, 19.980543], [4.002872, 4.284073, 3.995392], [4.002898, 4.284087, 11.987244], [4.002924, 4.284101, 19.979096], [5.523214, 0.000137, 5.99662], [5.52324, 0.000151, 13.988472], [2.763224, 2.76191, 5.992661], [2.76325, 2.761924, 13.984513], [2.763276, 2.761938, 21.976365], [0.0, 0.0, -0.0], [5.524026, 1.4e-05, 7.991852], [5.524052, 2.8e-05, 15.983704], [2.762026, 2.762014, 7.991852], [2.762052, 2.762028, 15.983704], [5.524013, 7e-06, 3.995926], [5.524039, 2.1e-05, 11.987778], [5.524065, 3.5e-05, 19.97963], [2.762013, 2.762007, 3.995926], [2.762039, 2.762021, 11.987778], [2.762065, 2.762035, 19.97963], [2.762043, 8e-06, 1.999638], [2.762069, 2.2e-05, 9.99149], [2.762095, 3.6e-05, 17.983342], [0.000379, 2.762048, 2.001697], [5.524405, 2.762062, 9.993549], [5.524431, 2.762076, 17.985401], [2.761982, 6e-06, 5.992214], [2.762008, 2e-05, 13.984066], [5.523647, 2.761966, 5.990155], [5.523673, 2.76198, 13.982007], [5.523699, 2.761994, 21.973859], [1.146097, 1.711234, 23.980507], [1.147808, 1.704067, 32.070271], [1.149519, 1.6969, 40.160035], [3.795586, 1.126134, 24.014915], [3.797297, 1.118967, 32.104679], [3.799008, 1.1118, 40.194443], [3.795087, 1.127887, 0.014881], [1.729412, 4.394359, 23.985153], [1.731123, 4.387192, 32.074917], [1.732834, 4.380025, 40.164681], [4.378901, 3.80926, 24.019561], [4.380612, 3.802093, 32.109325], [4.382323, 3.794926, 40.199089], [4.378402, 3.811013, 0.019527], [0.026044, -0.004376, 26.089731], [0.027755, -0.011543, 34.179495], [0.029466, -0.01871, 42.269259], [2.729975, 2.759602, 26.040796], [2.731686, 2.752435, 34.13056], [2.733397, 2.745268, 42.220324], [1.479302, 1.280429, 28.061006], [1.481013, 1.273262, 36.15077], [1.482724, 1.266095, 44.240534], [4.202875, 1.43579, 28.026815], [4.204586, 1.428623, 36.116579], [4.206297, 1.421456, 44.206343], [1.323835, 4.077536, 28.063017], [1.325546, 4.070369, 36.152781], [1.327257, 4.063202, 44.242545], [4.047407, 4.232898, 28.028826], [4.049118, 4.225731, 36.11859], [4.050829, 4.218564, 44.208354], [5.498954, 0.00087, 21.910337], [5.500665, -0.006297, 30.000101], [5.502376, -0.013464, 38.089865], [5.504087, -0.020631, 46.179629], [2.796735, 2.753724, 30.049036], [2.798446, 2.746557, 38.1388], [2.800157, 2.73939, 46.228564], [5.524499, -0.001753, 24.000034], [5.52621, -0.00892, 32.089798], [5.527921, -0.016087, 40.179562], [2.762499, 2.760247, 24.000034], [2.76421, 2.75308, 32.089798], [2.765921, 2.745913, 40.179562], [2.762, 2.762, 0.0], [5.525355, -0.005337, 28.044916], [5.527066, -0.012504, 36.13468], [5.528777, -0.019671, 44.224444], [2.763355, 2.756663, 28.044916], [2.765066, 2.749496, 36.13468], [2.766777, 2.742329, 44.224444], [2.763364, -0.006108, 26.105838], [2.765075, -0.013275, 34.195602], [2.766786, 5.503558, 42.285366], [0.01734, 2.757577, 26.081311], [0.019051, 2.75041, 34.171075], [0.020762, 2.743243, 42.260839], [2.761634, 0.002602, 21.89423], [2.763345, -0.004565, 29.983994], [2.765056, -0.011732, 38.073758], [2.766767, -0.018899, 46.163522], [5.50937, 2.75575, 30.008521], [5.511081, 2.748583, 38.098285], [5.512792, 2.741416, 46.188049]]}, "structure_after_relaxing_A": {"symbols": ["O", "O", "O", "O", "O", "O", "O", "O", "O", "O", "O", "O", "O", "O", "O", "O", "O", "O", "O", "O", "O", "O", "O", "O", "O", "O", "O", "O", "O", "O", "O", "O", "O", "Ta", "Ta", "Ta", "Nb", "Nb", "Nb", "Nb", "Nb", "Nb", "Nb", "Nb", "K", "K", "K", "Na", "Na", "Na", "K", "K", "Na", "Na", "Na", "O", "O", "O", "O", "O", "O", "O", "O", "O", "O", "O", "O", "O", "O", "O", "O", "O", "O", "O", "O", "O", "O", "O", "O", "O", "O", "O", "O", "O", "O", "O", "O", "O", "O", "O", "O", "O", "O", "O", "Zr", "Zr", "Zr", "Ti", "Ti", "Ti", "Ti", "Ti", "Ti", "Ti", "Ti", "Ti", "Ti", "Sr", "Sr", "Sr", "Pb", "Pb", "Pb", "Sr", "Sr", "Sr", "Sr", "Pb", "Pb", "Pb"], "cell": [[5.524, 0.0, 0.0], [0.0, 5.524, 0.0], [0.005632, -0.023254, 48.269326]], "positions": [[1.307534, 1.434885, 48.219159], [1.215257, 1.546112, 7.991137], [1.200834, 1.553251, 15.978024], [4.005546, 1.244059, 7.992521], [4.003126, 1.248473, 15.978917], [1.447528, 4.169705, 48.171206], [1.518506, 4.279969, 7.991183], [1.498809, 4.276434, 15.973075], [4.308795, 3.977916, 7.992567], [4.288553, 3.999936, 15.990679], [-0.000183, -0.042639, 1.97931], [5.524838, -0.000109, 9.987084], [5.523296, 0.004352, 17.97423], [2.750073, 2.762508, 1.971479], [2.760828, 2.762118, 9.991043], [2.721959, 2.767329, 17.976088], [1.547674, 1.182262, 3.973965], [1.521179, 1.239955, 11.988312], [1.605091, 1.136016, 20.025473], [4.311214, 1.524178, 3.972548], [4.313782, 1.550793, 11.986865], [4.36402, 1.615933, 19.941559], [1.166091, 3.915696, 3.985034], [1.210295, 3.973249, 11.988691], [1.118537, 3.891653, 19.976668], [3.991694, 4.266205, 3.978451], [4.002898, 4.284087, 11.987244], [3.875722, 4.401871, 20.031094], [5.524474, -0.020795, 5.987642], [5.52324, 0.000151, 13.988472], [2.762819, 2.755327, 5.982115], [2.76325, 2.761924, 13.984513], [2.75698, 2.744687, 21.949304], [0.02113, 0.030172, 0.02991], [5.524026, 1.4e-05, 7.991852], [5.556502, 0.001406, 15.959354], [2.762026, 2.762014, 7.991852], [2.795417, 2.755221, 16.0122], [5.536613, 0.080559, 4.009813], [5.524039, 2.1e-05, 11.987778], [5.600169, -0.044788, 19.939448], [2.743197, 2.841769, 3.957802], [2.762039, 2.762021, 11.987778], [2.851761, 2.754012, 20.037743], [2.772258, 0.022725, 1.938615], [2.762069, 2.2e-05, 9.99149], [2.787455, 3.8e-05, 17.94925], [0.022483, 2.858946, 1.967843], [5.524405, 2.762062, 9.993549], [5.622038, 2.730885, 17.941658], [2.768531, 0.015307, 5.991447], [2.762008, 2e-05, 13.984066], [5.506532, 2.829086, 5.992432], [5.523673, 2.76198, 13.982007], [5.589652, 2.724955, 22.066926], [1.195512, 1.675587, 23.993861], [1.147808, 1.704067, 32.070271], [1.140994, 1.700343, 40.158433], [3.825998, 1.13571, 24.077359], [3.797297, 1.118967, 32.104679], [3.79128, 1.109011, 40.202814], [4.031858, 1.291642, -0.082652], [1.7342, 4.380422, 24.028515], [1.731123, 4.387192, 32.074917], [1.723469, 4.378687, 40.179673], [4.375271, 3.812477, 23.960063], [4.380612, 3.802093, 32.109325], [4.371445, 3.802378, 40.205326], [4.186508, 4.05549, -0.054133], [0.032011, -0.036227, 26.099352], [0.027755, -0.011543, 34.179495], [0.017085, -0.031565, 42.295133], [2.810353, 2.784721, 26.043894], [2.731686, 2.752435, 34.13056], [2.673956, 2.738146, 42.231291], [1.516368, 1.288466, 28.054561], [1.481013, 1.273262, 36.15077], [1.442018, 1.24586, 44.268227], [4.232884, 1.438165, 28.026638], [4.204586, 1.428623, 36.116579], [4.164558, 1.393947, 44.247859], [1.375919, 4.092504, 28.075809], [1.325546, 4.070369, 36.152781], [1.269715, 4.034658, 44.268937], [4.087914, 4.227701, 28.053068], [4.049118, 4.225731, 36.11859], [4.005844, 4.21769, 44.2483], [5.499274, 0.032458, 21.914254], [5.519661, 0.003919, 30.002602], [5.502376, -0.013464, 38.089865], [5.508546, -0.052922, 46.252083], [2.836564, 2.747035, 30.05083], [2.798446, 2.746557, 38.1388], [2.69956, 2.730752, 46.219698], [5.527921, -0.010467, 23.996633], [5.52621, -0.00892, 32.089798], [5.53342, -0.012998, 40.190556], [2.754436, 2.760673, 24.100182], [2.76421, 2.75308, 32.089798], [2.783096, 2.744204, 40.197718], [2.814405, 2.787671, 0.044216], [5.458983, -0.002488, 28.040436], [5.527066, -0.012504, 36.13468], [5.590554, -0.003776, 44.2538], [2.682633, 2.754795, 28.085759], [2.765066, 2.749496, 36.13468], [2.863521, 2.75659, 44.275239], [2.731745, -0.00201, 26.12791], [2.765075, -0.013275, 34.195602], [2.801501, 5.506427, 42.302989], [-0.093143, 2.766483, 26.023888], [0.019051, 2.75041, 34.171075], [0.140944, 2.754617, 42.272099], [2.79421, 0.005533, 22.068695], [2.735291, -0.003258, 29.99358], [2.765056, -0.011732, 38.073758], [2.813604, -0.002581, 46.227773], [5.437934, 2.756982, 30.00666], [5.511081, 2.748583, 38.098285], [5.693464, 2.791846, 46.21849]]}}, "run_times": ["r²SCAN relaxation of a strained layer in the DFT code, 4 runs (20 atoms): 73 to 129 s each on 16 vCPUs (Intel Xeon).", "r²SCAN bands and permittivity of a strained layer in the DFT code, 2 runs (20 atoms): 160 to 271 s each on 16 vCPUs (Intel Xeon).", "r²SCAN, HSE06, dielectric-dependent hybrid and spin–orbit levels of a strained layer in the DFT code, 2 runs (20 atoms): 118 to 317 s each on 16 vCPUs (AMD EPYC, Intel Xeon).", "r²SCAN relaxation of the superlattice (120 atoms): 724 s on 16 vCPUs (Intel Xeon)."]}